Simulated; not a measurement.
{"formula": "TlAsS2", "space_group": "P2_1/c", "property": "the gap, split-off energies, and Rashba and valley splittings of an insulator", "method": {"name": "a study of the band edges with spin–orbit coupling, starting from the crystal as relaxed in r²SCAN+rVV10", "program": "dft", "settings": {"functional": "r2SCAN"}, "run_in": "r²SCAN with spin–orbit coupling", "as_run": ["The DFT code calculated the crystal again in r²SCAN with spin–orbit coupling, self-consistently and with no atom moved."], "in_general": "The DFT code finds the band edges self-consistently with spin–orbit coupling, on the ground state's structure. A Rashba or other linear coefficient is half the slope at which the spins' branches part, from where time reversal joins them. In r²SCAN, split-off energies lie typically 5% under the measurements in Carrier and Wei (arXiv:cond-mat/0403409). One giant Rashba splitting matches Sakano's photoemission (arXiv:1205.3005). The gaps are too narrow. The DFT code gives the levels and spins. Our own scripts take their differences and slopes, and take the crystal field out of a split-off energy by Hopfield's model."}, "notes": ["The DFT code calculated the crystal again in r²SCAN with spin–orbit coupling, self-consistently and with no atom moved.", "The crystal has an inversion, which with time reversal keeps every level twofold, so no band's spins are split."], "structure": {"cell": {"a": 6.097, "b": 11.36, "c": 12.3, "beta": 104.65}, "sites": [["Tl", "4e", 0.165, 0.1864, 0.0539], ["Tl", "4e", 0.2677, 0.5572, 0.8992], ["As", "4e", 0.2244, 0.6648, 0.1941], ["As", "4e", 0.4635, 0.0886, 0.8632], ["S", "4e", 0.1874, 0.5577, 0.6497], ["S", "4e", 0.2679, 0.0388, 0.681], ["S", "4e", 0.2788, 0.6851, 0.3754], ["S", "4e", 0.421, 0.2109, 0.3319]], "relaxed_in": "r²SCAN+rVV10", "starting_structure": "a measured one from the Crystallography Open Database"}, "values": {"band_gap_with_spin–orbit_coupling_in_r²SCAN_in_eV": 1.69, "split-off_energy_of_the_valence_edge_in_r²SCAN_in_eV": null, "spin_splitting_at_the_valence_edge_in_r²SCAN_in_meV": 0, "linear_coefficient_of_the_valence_edge's_spin_splitting_in_r²SCAN_in_eV_Å": 0, "share_of_Rashba's_pattern_in_the_valence_edge's_spins_in_r²SCAN_in_%": 0, "share_of_the_valence_edge's_spins_on_one_axis_in_r²SCAN_in_%": null, "overall_share_of_the_valence_edge's_spins_on_one_axis_in_r²SCAN_in_%": null, "split-off_energy_of_the_conduction_edge_in_r²SCAN_in_eV": null, "spin_splitting_at_the_conduction_edge_in_r²SCAN_in_meV": 0, "linear_coefficient_of_the_conduction_edge's_spin_splitting_in_r²SCAN_in_eV_Å": 0, "share_of_Rashba's_pattern_in_the_conduction_edge's_spins_in_r²SCAN_in_%": 0, "share_of_the_conduction_edge's_spins_on_one_axis_in_r²SCAN_in_%": null, "overall_share_of_the_conduction_edge's_spins_on_one_axis_in_r²SCAN_in_%": null, "valley_splitting_of_the_valence_edge_in_r²SCAN_in_meV": 0}, "notes_on_the_results": {"notes": ["Band gap with the coupling: 1.69 eV, indirect, from a point near k = (0.42, 0, −0.42) to Γ, against 1.77 eV without it. Here k is in the reciprocal axes of the conventional cell.", "Without the coupling, neither edge is a threefold level that lies clear of the other bands, so no split-off energy is given."]}, "run_times": {"this_calculation": ["r²SCAN single point (32 atoms, 12 k-points): 28 s on 4 vCPUs (Intel Xeon).", "r²SCAN single point (32 atoms, 54 k-points): 21 s on 16 vCPUs (Intel Xeon).", "r²SCAN single point with band energies, 3 runs (32 atoms, 12 k-points): from 12 s (bands at 17 k-points) to 46 s (bands at 63 k-points) on 16 vCPUs, summing to 84 s.", "r²SCAN+SOC single point with band energies (32 atoms, 12 k-points, with a search for the band edges over many further k-points): 79 s on 16 vCPUs (Intel Xeon).", "Together these used 51 vCPU-minutes."]}}